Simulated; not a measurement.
{"formula": "Y4TeSe2S", "space_group": "P2/m", "property": "band gap", "method": {"name": "HSE06, without phonons or spin–orbit coupling, but for the values that name the coupling", "program": "dft", "known_error": "In our tests HSE06 closed several narrow gaps, of up to 0.3 eV, and an optical one of 0.75 eV. A zero can also be false where the real crystal has a lower symmetry."}, "notes": ["The calculation keeps the crystal's symmetry, so it could miss a gap that needs orbitals or charges to order, or atoms to pair."], "structure": {"cell": {"a": 7.097, "b": 4.097, "c": 7.199, "beta": 109.26}, "sites": [["Y", "2m", 0.2384, 0, 0.718], ["Y", "2n", 0.259, 0.5, 0.2855], ["Te", "1a", 0, 0, 0], ["Se", "1e", 0.5, 0.5, 0], ["Se", "1g", 0.5, 0, 0.5], ["S", "1f", 0, 0.5, 0.5]], "relaxed_in": "r²SCAN", "starting_structure": "a calculated one from the Alexandria database"}, "values": {"band_gap_eV": 0.0, "band_gap_with_spin_orbit_eV": 0.0}, "ground_state": {"method": "r²SCAN", "program": "dft", "energy_above_hull_meV_per_atom": 60, "band_gap_eV": 0.0, "band_gap_with_spin_orbit_eV": 0.0, "magnetic_order": "none"}, "notes_on_the_results": {"notes": ["When HSE06 is made self-consistent with spin–orbit coupling, there is still no gap."]}, "run_times": {"this_property": ["HSE06 single point with band energies (8 atoms, 80 k-points, bands at 6 k-points): 30 s on 16 vCPUs (AMD EPYC).", "r²SCAN+SOC single point with band energies (8 atoms, 128 k-points, with a search for the band edges over many further k-points): 35 s on 16 vCPUs (AMD EPYC).", "HSE06+SOC single point with band energies (8 atoms, 80 k-points, bands at 4 k-points): 3.1 min on 16 vCPUs (AMD EPYC).", "Together these used 67 vCPU-minutes."]}}